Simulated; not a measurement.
{"formula": "AuAsF6", "space_group": "Ia-3", "property": "orbital make-up of the electronic states", "method": {"name": "r²SCAN, with Löwdin's projections of the states", "program": "our DFT code", "known_error": "In our tests on 61 crystals, our DFT code and VASP agreed within 0.05 eV on a centre and 1 point on a share nine times in ten, but another choice of orbitals often changes a share by 10 to 60% of itself, and typically moves a centre by 0.1 eV, or by 0.3 for an early metal's d and 0.7 for a metal's p."}, "notes": ["Our DFT code projects the states on free atoms' orbitals, made orthogonal by Löwdin's method, and our own script averages over energy, so counts and shares are approximate.", "A shell's centre is the mean energy of the middle 80% of its filled states, over all its element's atoms, and its marks are the means around their 10% and 90% points. Its count includes its share of the bonds, so a formally empty shell has one too.", "What a shell has below the lowest energy that is counted, as in the 2s bands of N, O and F, is left out, so its count can be short.", "Energies are from the valence-band top, and states are counted down to −12 eV, or −17 for As 4s. A shell may have gaps between its marks, so its centre is a mean and needn't be a level. Weight in a distant band can pull a mark far out, and the centre too.", "The shares of the highest filled and the lowest empty state are means over any states that are degenerate with them. Those within 0.3 eV can differ, since a flatter band nearby can outweigh that state.", "These states are calculated without spin–orbit coupling, which would split Au 5d.", "The remaining notes are on the crystal's structure and ground state.", "With spin–orbit coupling a gap in r²SCAN is usually too narrow, so it needn't be nearer the real one than the gap without."], "caution": "Some of these results are doubtful; see the notes after them.", "values": {"filled_shells": {"Au 5d": {"electrons_per_atom": 9.9, "centre_eV": -0.48, "lower_mark_eV": -1.4, "upper_mark_eV": -0.1}, "As 4s": {"electrons_per_atom": 0.6, "centre_eV": -11.28, "lower_mark_eV": -11.4, "upper_mark_eV": -10.0}, "As 4p": {"electrons_per_atom": 0.9, "centre_eV": -7.52, "lower_mark_eV": -7.7, "upper_mark_eV": -6.2}, "F 2p": {"electrons_per_atom": 5.5, "centre_eV": -4.62, "lower_mark_eV": -7.6, "upper_mark_eV": -3.2}}, "shares_within_0.3_eV_of_the_valence_band_top_percent": {"Au 5d": 89, "F 2p": 8, "the rest": 2}, "shares_within_0.3_eV_of_the_conduction_band_bottom_percent": {"As 4s": 14, "F 2p": 9, "Au 5d": 1, "the rest": 76}, "shares_of_the_highest_filled_state_percent": {"Au 5d": 88, "F 2p": 11, "the rest": 1}, "shares_of_the_lowest_empty_state_percent": {"As 4s": 15, "F 2p": 7, "the rest": 78}}, "structure": {"cell": {"a": 9.504}, "sites": [["Au", "8a", 0, 0, 0], ["As", "8b", 0.25, 0.25, 0.25], ["F", "48e", 0.1116, 0.1443, 0.3084]], "relaxed_in": "r²SCAN", "starting_structure": "a calculated one from the Open Quantum Materials Database"}, "ground_state": {"method": "r²SCAN", "program": "our DFT code", "energy_above_hull_meV_per_atom": 63, "magnetic_order": "none"}, "notes_on_the_results": {"notes": ["The rest of the states lies in shells that aren't named, such as most elements' outer s, or in no orbital, as between the atoms. At the conduction-band bottom it is so large that the named shells are a poor description. Most metals' empty p shells aren't projected on, so their neighbours' counts and shares take in part of that weight.", "The remaining notes are on the crystal's structure and ground state.", "The ground state's band edges weren't searched for again with spin–orbit coupling, so its gap with that may be too wide.", "In our tests on compounds of Rh, Ir, Pd, Pt or Au with oxygen or a halogen, so narrow a gap in r²SCAN was typically 45 to 65% narrower than HSE06's, which may itself be too wide."]}, "run_times": {"this_property": ["Our DFT code, r²SCAN single point with density of states (32 atoms, 4×4×4 k-mesh, 9×9×9 k-mesh for the density of states): 18 s on 16 vCPUs (AMD EPYC)."]}}